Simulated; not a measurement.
{"material": "amorphous SiO₂/largely crystalline HfO₂ with an oxide layer of 75% V and 25% Y", "family": "dipole layers between amorphous silica and largely crystalline hafnia", "design": {"dopant": "V", "codopant": "Y", "share": 25}, "added_cations_1e14_per_cm2": {"V": 5.44, "Y": 1.81}, "method": "Learned potentials made this structure. NEP89 quenched the two films, and PET-MAD relaxed them, and then, with every mass set to 25 u, melted the middle of the stack at 5000 K, held it at 3200 K for 4.5 ps, cooled it to 1400 K in 9 ps and then to 100 K, and relaxed it. r²SCAN at 500 eV (PAW, Γ point, dipole correction) then relaxed it for up to 12 steps, towards 0.12 eV/Å. Atoms tagged 0 stayed where the potentials put them, and those tagged 2 moved as one body. The undoped stacks' and crystalline oxides' values were calculated beforehand in the DFT code, with the same PAW files. A threshold shift is the vacuum step of a blank, which is the same stack with a layer of HfO₂, less this stack's.", "check_against_measurements": "This method missed its check: for six elements, differences between mean shifts were 0.32 V off, where 0.25 was allowed and predicting no change gives 0.44. That supports a large change's direction, and not its size. The other quantities are unchecked. No measured shift was compared for V. Measured with Y alone, in other stacks: −0.14 V for 0.1 nm of its oxide, and −0.22 V for 0.7 nm (Zheng et al., IEEE Transactions on Electron Devices, 2022).", "limits": "There is no silicon channel, gate metal or fixed charge, and the layer was put at the interface by hand. The potentials have no explicit long-range electrostatics. PET-MAD's energies favour large dipoles more than r²SCAN's do, so it probably exaggerates differences between layers. The slab's free faces can set its gap. The melt's height is fixed by an assumed volume for each oxide, which the added thickness mostly repeats.", "note": "This is one small glass. Its step scatters from glass to glass by 0.6 to 1.2 V, depending on the layer, so only the mean of many is a prediction. A state's shares are as the DFT code divides it among the atoms, and another division would give other shares.", "zero_of_the_shifts": "The blank only adds HfO₂ to HfO₂, which should shift nothing, yet its vacuum step lies 0.26 ± 0.05 V from that of the stack with no layer, for an unknown cause. So the zero of these shifts is unsure by about that much, and those from the blank were mostly more negative than the measured ones.", "threshold_shift_of_all_cells_V": {"mean": -0.318, "standard_error": 0.074, "cells": 126, "mean_from_the_stack_with_no_layer": -0.05}, "r2SCAN": {"vacuum_step_hafnia_less_silica_eV": 0.046, "slab_gap_eV": 1.631, "highest_filled_state_shares": {"O": 0.96, "Si": 0.0, "Hf": 0.04, "V": 0.0, "Y": 0.0}, "lowest_empty_state_shares": {"O": 0.28, "Si": 0.01, "Hf": 0.01, "V": 0.7, "Y": 0.0}, "threshold_shift_V": -1.508, "largest_force_left_eV_per_angstrom": 0.097, "dopants": {"V": {"effective_coordination_number": 3.76, "oxygen_bond_angstrom": 1.709, "share_of_its_oxygens_on_Si": 0.14, "share_of_its_oxygens_on_Hf": 0.52}, "Y": {"effective_coordination_number": 5.5, "oxygen_bond_angstrom": 2.252, "share_of_its_oxygens_on_Si": 0.33, "share_of_its_oxygens_on_Hf": 0.25}}, "Si_O_Si_bridges": 44, "oxygens_on_one_Si": 8, "O_O_bonds": 0}, "structure_from_the_learned_potentials": {"cell_angstrom": [10.5, 10.5, 30.0], "elements": "O Si O O O O O O O O O O O Si Si Si O O Si Si O O O O Si Si O Si Si O Si O Si O O O O Si O Si Si O O O Si O O O O O Si O O O O O O O Si O Si O Si O O Si Si Si Si O O O Hf O O Hf Hf O O O O O O O O O O O O Hf O O O Hf O Hf O O O O O O Hf O Hf O O Hf Hf Hf O O Hf O O O Hf Hf O O O O Hf O Hf Hf O Hf O Hf O Hf O O Hf Hf O O O Hf O O O Hf O V V O O O O O O O O O V V O O Y O O O O O V O V Y", "tags": "01100111000100001100110111110001100100111000001010010110000111100011001111121122222111212221111211212221112211212222112211212122112221122211121211111111111111111111111111", "positions_angstrom": [[9.02, 7.674, 6.167], [7.617, 10.386, 11.939], [10.156, 1.221, 14.22], [6.569, 7.898, 8.777], [5.704, 0.952, 7.819], [1.396, 8.059, 18.644], [4.718, 5.704, 12.857], [2.82, 1.299, 10.164], [7.184, 9.766, 6.229], [5.627, 4.313, 5.601], [6.888, 3.154, 7.486], [3.481, 10.005, 12.244], [9.786, 10.264, 6.127], [10.114, 6.482, 6.505], [3.222, 9.884, 6.447], [6.782, 3.162, 5.858], [9.256, 0.001, 11.969], [0.644, 0.494, 17.345], [4.653, 4.762, 6.867], [9.652, 3.538, 6.142], [5.816, 6.032, 10.554], [1.697, 9.449, 9.753], [3.261, 10.345, 7.999], [5.695, 2.555, 9.871], [6.054, 5.378, 12.024], [1.94, 7.851, 9.849], [3.046, 7.547, 13.737], [8.816, 5.554, 13.572], [9.175, 4.836, 8.764], [6.327, 1.685, 5.367], [5.993, 0.391, 6.295], [7.295, 9.666, 10.535], [4.444, 6.724, 14.077], [0.166, 2.249, 6.0], [3.303, 5.57, 6.442], [9.922, 6.171, 12.515], [5.41, 5.811, 7.833], [2.508, 6.942, 6.859], [5.529, 7.897, 13.943], [5.78, 2.368, 11.468], [7.886, 8.578, 9.499], [2.224, 7.022, 8.452], [3.272, 8.268, 6.367], [9.987, 6.098, 8.097], [8.67, 9.215, 6.658], [1.891, 0.118, 5.826], [8.658, 7.465, 10.429], [4.352, 3.371, 7.703], [6.234, 3.783, 12.031], [10.084, 5.055, 5.695], [0.534, 0.724, 6.529], [9.754, 4.876, 10.286], [1.067, 7.062, 6.148], [4.356, 1.948, 12.106], [7.404, 5.834, 12.818], [8.748, 9.251, 8.279], [8.274, 3.358, 5.286], [9.363, 3.619, 7.725], [5.638, 2.512, 8.292], [3.472, 4.53, 17.382], [6.392, 9.067, 14.581], [2.966, 7.733, 11.125], [9.83, 6.416, 10.901], [4.597, 10.316, 5.727], [0.81, 0.624, 8.159], [6.348, 6.304, 9.033], [3.061, 1.021, 11.78], [2.696, 8.59, 12.496], [2.168, 0.381, 9.049], [7.698, 5.417, 9.028], [7.174, 9.643, 13.287], [0.66, 7.129, 10.458], [0.286, 6.384, 18.404], [9.27, 2.894, 16.566], [10.047, 1.043, 19.519], [1.954, 1.044, 24.282], [8.986, 2.214, 20.765], [6.778, 8.808, 21.071], [3.703, 7.442, 24.713], [3.703, 10.249, 24.654], [7.202, 10.251, 24.662], [7.205, 2.193, 24.712], [3.704, 5.0, 24.659], [3.814, 8.715, 21.091], [5.9, 8.209, 18.753], [3.456, 0.259, 17.471], [8.944, 5.047, 22.706], [4.681, 0.861, 19.841], [8.952, 7.768, 22.898], [8.953, 1.046, 24.284], [5.452, 10.295, 22.7], [2.171, 2.219, 19.05], [3.414, 6.28, 20.307], [0.195, 2.549, 18.158], [1.017, 4.43, 18.605], [1.954, 6.294, 24.286], [6.687, 6.013, 20.534], [9.815, 8.022, 17.24], [8.943, 10.295, 22.7], [0.289, 3.394, 21.079], [7.202, 5.002, 24.667], [5.453, 5.046, 22.705], [5.455, 1.045, 24.285], [0.179, 8.861, 20.847], [6.587, 10.026, 19.558], [8.34, 9.361, 18.79], [3.703, 2.19, 24.712], [0.204, 3.631, 23.186], [5.393, 4.582, 16.736], [2.044, 7.927, 20.564], [1.951, 5.042, 22.703], [9.003, 3.359, 19.096], [3.706, 8.88, 23.183], [1.954, 2.516, 22.894], [5.454, 7.767, 22.9], [1.951, 10.291, 22.699], [5.307, 7.343, 20.588], [7.512, 4.834, 19.294], [0.201, 10.25, 24.651], [0.204, 7.442, 24.712], [7.414, 1.542, 15.128], [6.684, 5.836, 17.61], [0.204, 8.879, 23.182], [4.665, 5.954, 15.471], [7.204, 3.636, 23.189], [10.394, 9.566, 18.975], [7.205, 7.444, 24.714], [3.704, 3.631, 23.186], [3.757, 3.513, 21.009], [5.519, 2.644, 20.496], [0.205, 2.191, 24.711], [8.952, 6.296, 24.289], [5.456, 2.518, 22.9], [7.212, 1.205, 20.467], [7.706, 7.71, 17.596], [5.455, 6.295, 24.29], [8.954, 2.519, 22.898], [0.202, 5.0, 24.657], [6.424, 0.582, 17.608], [1.975, 4.545, 20.511], [7.306, 3.554, 21.056], [1.954, 7.765, 22.896], [8.852, 6.278, 18.767], [7.203, 8.885, 23.186], [7.208, 8.546, 15.873], [2.06, 0.092, 16.344], [10.337, 10.287, 13.318], [7.108, 4.107, 15.541], [2.061, 10.152, 19.722], [5.383, 10.28, 15.114], [5.104, 2.535, 16.176], [1.112, 6.025, 16.519], [1.693, 1.505, 12.446], [1.175, 9.055, 12.929], [5.86, 3.628, 18.777], [0.845, 6.221, 20.393], [2.106, 4.574, 16.366], [5.984, 1.1, 16.098], [1.867, 9.052, 15.821], [2.415, 4.527, 14.727], [0.247, 7.628, 15.171], [2.367, 1.073, 15.055], [9.552, 9.279, 14.332], [1.232, 3.07, 16.391], [9.054, 6.302, 14.949], [9.221, 3.919, 13.848], [3.073, 0.788, 19.098], [6.936, 1.336, 11.885], [8.328, 3.044, 15.209], [1.195, 2.716, 14.096]]}, "structure_after_r2SCAN": {"cell_angstrom": [10.5, 10.5, 30.0], "elements": "O Si O O O O O O O O O O O Si Si Si O O Si Si O O O O Si Si O Si Si O Si O Si O O O O Si O Si Si O O O Si O O O O O Si O O O O O O O Si O Si O Si O O Si Si Si Si O O O Hf O O Hf Hf O O O O O O O O O O O O Hf O O O Hf O Hf O O O O O O Hf O Hf O O Hf Hf Hf O O Hf O O O Hf Hf O O O O Hf O Hf Hf O Hf O Hf O Hf O O Hf Hf O O O Hf O O O Hf O V V O O O O O O O O O V V O O Y O O O O O V O V Y", "tags": "01100111000100001100110111110001100100111000001010010110000111100011001111121122222111212221111211212221112211212222112211212122112221122211121211111111111111111111111111", "positions_angstrom": [[9.02, 7.674, 6.167], [7.666, 10.602, 11.844], [10.072, 1.945, 13.908], [6.569, 7.898, 8.777], [5.704, 0.952, 7.819], [1.463, 8.885, 18.47], [4.739, 6.003, 12.872], [2.722, 1.384, 10.144], [7.184, 9.766, 6.229], [5.627, 4.313, 5.601], [6.888, 3.154, 7.486], [3.454, 10.143, 12.154], [9.786, 10.264, 6.127], [10.114, 6.482, 6.505], [3.222, 9.884, 6.447], [6.782, 3.162, 5.858], [9.28, 0.408, 11.827], [0.786, 1.142, 17.228], [4.653, 4.762, 6.867], [9.652, 3.538, 6.142], [5.806, 6.082, 10.545], [1.698, 9.471, 9.744], [3.261, 10.345, 7.999], [5.653, 2.667, 9.863], [6.041, 5.542, 12.062], [1.938, 7.875, 9.834], [2.988, 7.816, 13.723], [8.843, 5.95, 13.588], [9.175, 4.836, 8.764], [6.327, 1.685, 5.367], [5.993, 0.391, 6.295], [7.348, 9.781, 10.489], [4.446, 7.098, 14.028], [0.166, 2.249, 6.0], [3.303, 5.57, 6.442], [9.947, 6.37, 12.452], [5.41, 5.811, 7.833], [2.508, 6.942, 6.859], [5.465, 8.319, 13.808], [5.694, 2.531, 11.47], [7.861, 8.623, 9.494], [2.224, 7.022, 8.452], [3.272, 8.268, 6.367], [9.987, 6.098, 8.097], [8.67, 9.215, 6.658], [1.891, 0.118, 5.826], [8.616, 7.505, 10.41], [4.352, 3.371, 7.703], [6.126, 3.934, 12.086], [10.084, 5.055, 5.695], [0.534, 0.724, 6.529], [9.746, 4.916, 10.291], [1.067, 7.062, 6.148], [4.235, 2.142, 12.067], [7.407, 6.004, 12.816], [8.748, 9.251, 8.279], [8.274, 3.358, 5.286], [9.363, 3.619, 7.725], [5.638, 2.512, 8.292], [3.517, 4.953, 17.195], [6.369, 9.465, 14.449], [2.915, 7.8, 11.141], [9.811, 6.486, 10.851], [4.597, 10.316, 5.727], [0.81, 0.624, 8.159], [6.348, 6.304, 9.033], [2.994, 1.145, 11.76], [2.598, 8.773, 12.439], [2.168, 0.381, 9.049], [7.698, 5.417, 9.028], [7.33, 9.842, 13.201], [0.625, 7.173, 10.353], [0.421, 7.157, 18.179], [9.276, 2.964, 16.551], [10.204, 1.797, 19.434], [2.07, 2.004, 24.09], [9.077, 2.965, 20.637], [6.91, 9.658, 20.905], [3.818, 8.403, 24.521], [3.818, 11.21, 24.462], [7.317, 11.212, 24.47], [7.32, 3.153, 24.52], [3.819, 5.96, 24.467], [3.949, 9.549, 20.902], [6.016, 8.939, 18.624], [3.591, 0.846, 17.291], [9.059, 6.007, 22.514], [4.8, 1.625, 19.636], [9.068, 8.728, 22.706], [9.068, 2.006, 24.092], [5.567, 11.255, 22.508], [2.301, 2.933, 18.802], [3.564, 7.112, 20.135], [0.295, 3.265, 18.041], [1.137, 5.171, 18.396], [2.069, 7.254, 24.094], [6.875, 6.84, 20.308], [9.889, 8.655, 17.008], [9.058, 11.255, 22.508], [0.402, 4.239, 20.884], [7.317, 5.962, 24.475], [5.568, 6.006, 22.513], [5.57, 2.005, 24.094], [0.305, 9.68, 20.706], [6.7, 10.771, 19.343], [8.459, 10.081, 18.597], [3.819, 3.151, 24.52], [0.32, 4.591, 22.994], [5.511, 5.073, 16.687], [2.184, 8.737, 20.388], [2.066, 6.002, 22.512], [9.117, 4.08, 18.929], [3.821, 9.84, 22.991], [2.07, 3.476, 22.702], [5.569, 8.728, 22.708], [2.066, 11.251, 22.507], [5.432, 8.108, 20.499], [7.615, 5.553, 19.126], [0.317, 11.21, 24.46], [0.32, 8.403, 24.52], [7.376, 2.018, 14.823], [6.762, 6.477, 17.443], [0.32, 9.84, 22.99], [4.714, 6.43, 15.45], [7.319, 4.596, 22.997], [10.474, 10.336, 18.848], [7.32, 8.404, 24.522], [3.82, 4.591, 22.994], [3.877, 4.342, 20.815], [5.612, 3.363, 20.406], [0.321, 3.151, 24.519], [9.068, 7.257, 24.097], [5.571, 3.478, 22.708], [7.337, 1.982, 20.225], [7.801, 8.346, 17.488], [5.57, 7.256, 24.098], [9.069, 3.479, 22.706], [0.318, 5.961, 24.465], [6.494, 1.188, 17.334], [2.068, 5.332, 20.318], [7.395, 4.334, 20.885], [2.069, 8.725, 22.704], [8.998, 6.919, 18.554], [7.318, 9.845, 22.994], [7.179, 9.031, 15.756], [2.155, 0.701, 16.225], [10.434, 10.952, 13.147], [7.296, 4.49, 15.665], [2.208, 10.921, 19.592], [5.394, 10.747, 14.856], [5.128, 3.072, 15.918], [1.343, 6.764, 16.332], [1.613, 1.573, 12.479], [1.091, 9.28, 12.819], [5.943, 4.301, 18.642], [0.994, 7.023, 20.153], [2.175, 5.212, 16.192], [5.961, 1.611, 15.831], [1.941, 9.707, 15.592], [2.488, 5.064, 14.547], [0.323, 8.238, 14.941], [2.394, 1.802, 15.003], [9.739, 10.052, 14.315], [1.08, 3.842, 16.17], [9.083, 6.913, 14.814], [9.342, 4.395, 13.97], [3.206, 1.51, 18.887], [6.828, 1.466, 11.821], [8.434, 3.366, 15.191], [1.246, 3.305, 13.942]]}, "run_times": ["melt and quench of 2 cells with the learned potential PET-MAD, 64 runs (170 atoms): 2,615 to 6,395 s each on 4 vCPUs (AMD EPYC, Intel Xeon).", "r²SCAN relaxation, 128 runs (170 atoms): 99 to 728 s each on 16 vCPUs (AMD EPYC, Intel Xeon).", "HSE06 single point, 4 runs (170 atoms): 606 to 1,028 s each on 16 vCPUs (AMD EPYC, Intel Xeon)."]}